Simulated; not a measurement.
{"formula": "Ba3Ga2NbO9", "space_group": "P-3m1", "property": "orbital make-up of the electronic states", "method": {"name": "r²SCAN, with Löwdin's projections of the states", "program": "our DFT code", "known_error": "In our tests on 61 crystals, our DFT code and VASP agreed within 0.05 eV on a centre and 1 point on a share nine times in ten, but another choice of orbitals often changes a share by 10 to 60% of itself, and typically moves a centre by 0.1 eV, or by 0.3 for an early metal's d and 0.7 for a metal's p."}, "notes": ["Our DFT code projects the states on free atoms' orbitals, made orthogonal by Löwdin's method, and our own script averages over energy, so counts and shares are approximate.", "A shell's centre is the mean energy of the middle 80% of its filled states, over all its element's atoms, and its marks are the means around their 10% and 90% points. Its count includes its share of the bonds, so a formally empty shell has one too.", "What a shell has below the lowest energy that is counted, as in the 2s bands of N, O and F, is left out, so its count can be short.", "Energies are from the Fermi level, and states are counted down to −12 eV, or −17 for Ba 5p and Ga 4s. A shell may have gaps between its marks, so its centre is a mean and needn't be a level. Weight in a distant band can pull a mark far out, and the centre too.", "Densities of states are of both spins, and are converged to about 5%, except beside narrow peaks and in dips. Those at the Fermi level are averaged over about 0.1 eV, so beside a steep edge they take in its tail.", "The rest of the states lies in shells that aren't named, such as most elements' outer s, or in no orbital, as between the atoms. Most metals' empty p shells aren't projected on, so their neighbours' counts and shares take in part of that weight.", "The empty d shell of Ba is projected on for the shares, and not for the counts.", "The d shell of Ba is wide enough to take in part of the neighbours' states, so its weight at the Fermi level can be too high.", "These states are calculated without spin–orbit coupling, which would split Ba 5p.", "The remaining notes are on the crystal's structure and ground state.", "r²SCAN can give a metal moments that are too large, or that the real one lacks, and can choose the wrong order."], "caution": "The crystal's structure or ground state is in some doubt; see the notes after the results.", "values": {"filled_shells": {"Ba 5p": {"electrons_per_atom": 5.9, "centre_eV": -10.03, "lower_mark_eV": -10.4, "upper_mark_eV": -8.2}, "Ga 4s": {"electrons_per_atom": 0.5, "centre_eV": -5.91, "lower_mark_eV": -6.7, "upper_mark_eV": -3.9}, "Ga 4p": {"electrons_per_atom": 0.8, "centre_eV": -3.64, "lower_mark_eV": -6.5, "upper_mark_eV": -1.7}, "Nb 4d": {"electrons_per_atom": 2.6, "centre_eV": -3.42, "lower_mark_eV": -5.9, "upper_mark_eV": -2.3}, "O 2p": {"electrons_per_atom": 5.0, "centre_eV": -1.87, "lower_mark_eV": -4.6, "upper_mark_eV": -0.5}}, "states_at_the_fermi_level_per_eV_per_atom": 0.21, "mean_states_per_eV_per_atom_in_ranges_from_the_fermi_level": {"−1.5 to 0 eV": 0.98, "−0.3 to 0 eV": 0.39, "0 to 0.3 eV": 0.22, "0 to 1.5 eV": 0.045}, "shares_at_the_fermi_level_percent": {"O 2p": 95, "Ba 5d": 2, "the rest": 2}, "states_at_the_fermi_level_per_eV_per_atom_of_its_element": {"Ba 5d": 0.022, "Ga 4s": 0.001, "Ga 4p": 0.006, "Nb 4d": 0.005, "O 2p": 0.34}}, "structure": {"cell": {"a": 5.671, "c": 7.026}, "sites": [["Ba", "1a", 0, 0, 0], ["Ba", "2d", "1/3", "2/3", 0.3268], ["Ga", "2d", "1/3", "2/3", 0.8298], ["Nb", "1b", 0, 0, 0.5], ["O", "3e", 0.5, 0, 0], ["O", "6i", 0.1658, 0.8342, 0.6645]], "relaxed_in": "r²SCAN", "starting_structure": "a calculated one from the Alexandria database"}, "ground_state": {"method": "r²SCAN", "program": "our DFT code", "energy_above_hull_meV_per_atom": 68, "magnetic_order": "ferromagnetic", "kind_of_order_is_decided_in_this_method": false}, "notes_on_the_results": {"notes": ["Within 1.5 eV of the Fermi level the density of states, per eV and atom and averaged over about 0.1 eV, is highest (1.19) at −0.95 eV. It stays above half of that from −2.08 to −0.23 eV, which reaches beyond those 1.5 eV. Within 1.5 eV of the Fermi level it is lowest (0.000) at the upper end of that range.", "The remaining notes are on the crystal's structure and ground state.", "The magnetic order is undecided, since the lowest states are too close to rank with confidence.", "The ground state's Fermi level lies about 0.3 eV below a gap of about 3.5 eV, with 1 hole between them for every 15 atoms. The crystal's carriers and moments are those of holes in its anions' p bands. A functional without exact exchange spreads such holes too far, and so can a hybrid on the same symmetric structure. A real crystal would probably trap them, on single anions or in bonds between two, and not be a magnetic metal."]}, "run_times": {"this_property": ["Our DFT code, r²SCAN single point with density of states, 2 runs (15 atoms, 245 k-points, 1,960-point k-mesh for the density of states, spin-polarised): 34 to 55 s each on 16 vCPUs.", "Of these, the runs added for the analysis of the shells (methods run: r²SCAN) used 9.1 vCPU-minutes.", "Of these, the runs added for the analysis of the Fermi level (methods run: r²SCAN) used 15 vCPU-minutes.", "A calculation may also rest on runs that weren't added for it."]}}